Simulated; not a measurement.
{"material": "amorphous SiO₂/largely crystalline HfO₂ with an oxide layer of 75% V and 25% Ge", "family": "dipole layers between amorphous silica and largely crystalline hafnia", "design": {"dopant": "Ge", "codopant": "V", "share": 75}, "added_cations_1e14_per_cm2": {"Ge": 1.81, "V": 5.44}, "method": "Learned potentials made this structure. NEP89 quenched the two films, and PET-MAD relaxed them, and then, with every mass set to 25 u, melted the middle of the stack at 5000 K, held it at 3200 K for 4.5 ps, cooled it to 1400 K in 9 ps and then to 100 K, and relaxed it. r²SCAN at 500 eV (PAW, Γ point, dipole correction) then relaxed it for up to 12 steps, towards 0.12 eV/Å. Atoms tagged 0 stayed where the potentials put them, and those tagged 2 moved as one body. The undoped stacks' and crystalline oxides' values were calculated beforehand in the DFT code, with the same PAW files. A threshold shift is the vacuum step of a blank, which is the same stack with a layer of HfO₂, less this stack's.", "check_against_measurements": "This method missed its check: for six elements, differences between mean shifts were 0.32 V off, where 0.25 was allowed and predicting no change gives 0.44. That supports a large change's direction, and not its size. The other quantities are unchecked. No measured shift was compared for Ge. No measured shift was compared for V.", "limits": "There is no silicon channel, gate metal or fixed charge, and the layer was put at the interface by hand. The potentials have no explicit long-range electrostatics. PET-MAD's energies favour large dipoles more than r²SCAN's do, so it probably exaggerates differences between layers. The slab's free faces can set its gap. The melt's height is fixed by an assumed volume for each oxide, which the added thickness mostly repeats.", "note": "This is one small glass. Its step scatters from glass to glass by 0.6 to 1.2 V, depending on the layer, so only the mean of many is a prediction. A state's shares are as the DFT code divides it among the atoms, and another division would give other shares.", "zero_of_the_shifts": "The blank only adds HfO₂ to HfO₂, which should shift nothing, yet its vacuum step lies 0.26 ± 0.05 V from that of the stack with no layer, for an unknown cause. So the zero of these shifts is unsure by about that much, and those from the blank were mostly more negative than the measured ones.", "threshold_shift_of_all_cells_V": {"mean": -0.283, "standard_error": 0.065, "cells": 126, "mean_from_the_stack_with_no_layer": -0.012}, "r2SCAN": {"vacuum_step_hafnia_less_silica_eV": -1.893, "slab_gap_eV": 2.522, "highest_filled_state_shares": {"O": 0.95, "Si": 0.0, "Hf": 0.03, "V": 0.02, "Ge": 0.0}, "lowest_empty_state_shares": {"O": 0.2, "Si": 0.0, "Hf": 0.01, "V": 0.79, "Ge": 0.0}, "threshold_shift_V": 0.064, "largest_force_left_eV_per_angstrom": 0.795, "dopants": {"Ge": {"effective_coordination_number": 3.96, "oxygen_bond_angstrom": 1.747, "share_of_its_oxygens_on_Si": 0.5, "share_of_its_oxygens_on_Hf": 0.12}, "V": {"effective_coordination_number": 3.66, "oxygen_bond_angstrom": 1.711, "share_of_its_oxygens_on_Si": 0.24, "share_of_its_oxygens_on_Hf": 0.29}}, "Si_O_Si_bridges": 43, "oxygens_on_one_Si": 10, "O_O_bonds": 0}, "structure_from_the_learned_potentials": {"cell_angstrom": [10.5, 10.5, 30.0], "elements": "O O Si O O Si O O O O Si Si O Si O O Si Si Si O Si O O O Si Si O O O O Si Si O O O O Si O O O O O Si O Si Si O Si O O O O Si O O O O O O O O Si O Si Si Si O O Si O O O O O Hf O O O O O O Hf Hf Hf Hf O Hf Hf O O O O O O O Hf O Hf O O O O O O Hf O Hf Hf O O Hf O Hf O O O O O Hf Hf Hf O O Hf O O O Hf O O O Hf Hf O O Hf O O O O Hf Hf O O O O O V O O O O V O O O O O O V O Ge O V Ge O V V O O O", "tags": "100111001101111001110010100101000110100000010100001100010110011111110101211221212111122111112222212112211222112221221111111122221112212212112222111111111111111111111111111", "positions_angstrom": [[9.475, 6.248, 10.967], [4.109, 6.675, 7.511], [1.584, 4.051, 8.034], [9.002, 8.804, 12.061], [7.18, 5.385, 11.192], [1.629, 3.781, 11.234], [2.352, 7.379, 5.758], [8.678, 5.124, 7.651], [3.53, 1.981, 10.062], [8.834, 3.8, 9.753], [1.629, 8.667, 6.478], [8.664, 4.832, 11.023], [0.364, 7.31, 12.94], [1.805, 8.696, 9.686], [6.873, 10.259, 12.362], [1.655, 8.47, 8.104], [7.398, 9.168, 8.567], [3.816, 7.43, 11.698], [8.223, 10.097, 11.485], [3.024, 3.482, 12.015], [3.836, 0.393, 6.336], [2.869, 3.189, 7.566], [2.921, 6.799, 12.877], [0.127, 3.354, 7.87], [1.474, 6.145, 13.159], [7.943, 5.652, 6.287], [7.91, 9.407, 5.467], [0.423, 8.371, 10.431], [6.96, 10.434, 7.647], [2.953, 7.795, 10.374], [5.672, 6.67, 7.93], [6.789, 10.482, 6.026], [5.194, 10.15, 5.786], [2.266, 10.245, 9.836], [4.496, 8.756, 12.383], [5.534, 3.272, 6.692], [10.038, 7.651, 11.589], [0.074, 8.82, 5.99], [6.182, 8.06, 8.626], [6.534, 6.389, 6.599], [7.602, 4.289, 5.415], [2.514, 9.981, 6.084], [3.943, 3.288, 6.336], [4.94, 10.246, 10.128], [9.007, 8.393, 6.193], [5.954, 9.498, 16.266], [3.984, 0.674, 7.941], [2.973, 6.073, 6.505], [8.116, 2.613, 7.318], [3.692, 1.853, 5.582], [0.621, 2.524, 11.45], [1.747, 4.216, 9.67], [9.042, 3.619, 8.165], [3.614, 4.779, 5.682], [7.008, 1.477, 5.382], [4.802, 6.271, 11.175], [8.846, 6.849, 5.64], [1.077, 5.039, 12.064], [8.962, 3.765, 12.212], [8.65, 8.45, 7.791], [5.913, 5.393, 8.899], [3.651, 0.501, 9.479], [8.992, 1.023, 11.426], [9.681, 2.299, 12.17], [4.212, 2.603, 11.386], [5.755, 5.156, 10.522], [6.738, 8.186, 15.695], [5.359, 3.624, 10.878], [7.038, 2.917, 6.152], [7.834, 9.712, 9.976], [1.665, 5.462, 7.256], [1.744, 9.657, 17.763], [0.481, 6.036, 24.612], [7.584, 2.378, 18.814], [2.544, 4.244, 20.492], [8.121, 7.777, 22.603], [5.401, 0.782, 22.798], [8.941, 6.045, 20.88], [8.166, 2.525, 24.558], [4.018, 9.506, 20.974], [0.476, 2.536, 24.617], [5.248, 9.324, 19.247], [2.548, 7.737, 20.525], [10.45, 6.007, 19.271], [4.823, 5.995, 18.888], [0.474, 9.538, 24.618], [6.873, 4.276, 24.185], [7.933, 7.938, 20.492], [9.666, 0.714, 19.035], [6.286, 4.694, 19.582], [6.252, 7.418, 19.565], [3.911, 4.131, 18.964], [8.121, 4.274, 22.6], [8.165, 9.522, 24.564], [5.4, 4.281, 22.795], [1.623, 7.787, 24.189], [0.151, 0.784, 22.801], [2.86, 0.844, 20.472], [2.871, 7.793, 22.602], [4.015, 2.579, 20.97], [9.696, 2.835, 17.138], [8.121, 0.773, 22.605], [5.4, 7.784, 22.797], [6.666, 2.376, 20.94], [5.408, 2.71, 19.3], [0.148, 7.786, 22.802], [4.285, 2.532, 23.084], [6.872, 7.777, 24.188], [7.832, 5.034, 16.64], [2.322, 0.184, 15.468], [1.621, 0.786, 24.192], [8.17, 6.021, 24.558], [9.536, 2.531, 23.087], [9.357, 2.55, 20.928], [5.724, 2.53, 24.612], [2.917, 9.538, 24.563], [1.155, 4.361, 18.996], [1.508, 2.376, 20.57], [7.912, 4.071, 20.515], [0.064, 9.395, 19.167], [0.06, 2.643, 19.05], [1.768, 7.959, 15.677], [9.708, 1.837, 13.717], [8.091, 0.9, 20.429], [2.872, 4.284, 22.599], [2.922, 6.036, 24.553], [2.919, 2.539, 24.561], [9.538, 6.03, 23.086], [5.598, 2.971, 14.388], [1.539, 9.739, 20.484], [3.914, 6.029, 20.856], [9.534, 9.533, 23.09], [6.87, 0.776, 24.19], [9.315, 9.53, 20.943], [5.728, 6.03, 24.609], [4.289, 6.033, 23.081], [9.171, 7.872, 18.946], [0.15, 4.281, 22.801], [1.352, 5.982, 20.862], [2.774, 5.869, 17.186], [1.626, 4.284, 24.187], [4.284, 9.534, 23.088], [5.723, 9.529, 24.616], [2.871, 0.79, 22.606], [6.832, 9.784, 20.44], [1.447, 5.496, 14.643], [3.831, 7.838, 18.951], [5.527, 2.115, 15.697], [5.924, 0.359, 15.372], [6.27, 5.802, 14.49], [4.342, 9.109, 16.567], [1.727, 1.725, 18.094], [1.517, 6.257, 16.251], [4.635, 1.348, 12.346], [3.848, 2.164, 16.205], [9.149, 4.345, 18.961], [1.007, 2.565, 15.454], [4.457, 0.817, 19.112], [9.921, 0.392, 15.968], [6.689, 6.362, 15.894], [5.403, 6.132, 16.967], [2.182, 1.739, 16.418], [6.486, 9.816, 17.748], [9.814, 1.886, 15.468], [5.224, 10.258, 11.857], [0.099, 6.098, 17.139], [2.58, 9.284, 16.393], [7.939, 3.379, 17.168], [1.146, 7.644, 19.082], [7.895, 2.439, 15.722], [6.007, 3.046, 17.208]]}, "structure_after_r2SCAN": {"cell_angstrom": [10.5, 10.5, 30.0], "elements": "O O Si O O Si O O O O Si Si O Si O O Si Si Si O Si O O O Si Si O O O O Si Si O O O O Si O O O O O Si O Si Si O Si O O O O Si O O O O O O O O Si O Si Si Si O O Si O O O O O Hf O O O O O O Hf Hf Hf Hf O Hf Hf O O O O O O O Hf O Hf O O O O O O Hf O Hf Hf O O Hf O Hf O O O O O Hf Hf Hf O O Hf O O O Hf O O O Hf Hf O O Hf O O O O Hf Hf O O O O O V O O O O V O O O O O O V O Ge O V Ge O V V O O O", "tags": "100111001101111001110010100101000110100000010100001100010110011111110101211221212111122111112222212112211222112221221111111122221112212212112222111111111111111111111111111", "positions_angstrom": [[9.535, 6.143, 10.945], [4.109, 6.675, 7.511], [1.584, 4.051, 8.034], [8.892, 8.634, 12.017], [7.222, 5.319, 11.226], [1.636, 3.773, 11.236], [2.352, 7.379, 5.758], [8.678, 5.124, 7.651], [3.546, 1.964, 10.073], [8.819, 3.74, 9.752], [1.629, 8.667, 6.478], [8.694, 4.738, 11.045], [0.5, 7.393, 12.751], [1.759, 8.698, 9.683], [6.848, 10.179, 12.365], [1.655, 8.47, 8.104], [7.398, 9.168, 8.567], [3.815, 7.464, 11.696], [8.213, 10.017, 11.515], [3.027, 3.471, 12.02], [3.836, 0.393, 6.336], [2.869, 3.189, 7.566], [3.028, 6.656, 12.854], [0.127, 3.354, 7.87], [1.504, 6.18, 13.117], [7.943, 5.652, 6.287], [7.91, 9.407, 5.467], [0.304, 8.416, 10.31], [6.96, 10.434, 7.647], [2.834, 7.752, 10.432], [5.672, 6.67, 7.93], [6.789, 10.482, 6.026], [5.194, 10.15, 5.786], [2.272, 10.23, 9.846], [4.358, 8.843, 12.403], [5.534, 3.272, 6.692], [10.026, 7.604, 11.483], [0.074, 8.82, 5.99], [6.182, 8.06, 8.626], [6.534, 6.389, 6.599], [7.602, 4.289, 5.415], [2.514, 9.981, 6.084], [3.943, 3.288, 6.336], [4.936, 10.234, 10.138], [9.007, 8.393, 6.193], [6.638, 9.852, 16.184], [3.984, 0.674, 7.941], [2.973, 6.073, 6.505], [8.116, 2.613, 7.318], [3.692, 1.853, 5.582], [0.653, 2.49, 11.37], [1.756, 4.241, 9.679], [9.042, 3.619, 8.165], [3.614, 4.779, 5.682], [7.008, 1.477, 5.382], [4.944, 6.461, 11.123], [8.846, 6.849, 5.64], [1.07, 4.964, 12.163], [9.004, 3.651, 12.219], [8.65, 8.45, 7.791], [5.913, 5.393, 8.899], [3.653, 0.488, 9.478], [9.085, 0.883, 11.633], [9.799, 2.223, 12.217], [4.227, 2.635, 11.368], [5.79, 5.223, 10.528], [7.479, 8.565, 15.632], [5.306, 3.715, 10.861], [7.038, 2.917, 6.152], [7.843, 9.761, 9.968], [1.665, 5.462, 7.256], [2.662, 10.227, 17.677], [1.673, 6.727, 24.836], [8.667, 2.958, 18.806], [3.727, 4.885, 20.665], [9.313, 8.468, 22.827], [6.593, 1.473, 23.022], [10.152, 6.742, 21.088], [9.358, 3.216, 24.782], [5.221, 10.157, 21.221], [1.668, 3.227, 24.841], [6.425, 9.979, 19.484], [3.732, 8.402, 20.73], [11.642, 6.66, 19.455], [6.126, 6.674, 19.252], [1.666, 10.23, 24.842], [8.065, 4.968, 24.409], [9.197, 8.663, 20.717], [10.896, 1.426, 19.208], [7.549, 5.309, 19.716], [7.476, 8.098, 19.912], [5.111, 4.855, 19.181], [9.313, 4.966, 22.824], [9.357, 10.213, 24.788], [6.592, 4.973, 23.019], [2.815, 8.478, 24.413], [1.343, 1.475, 23.025], [4.102, 1.497, 20.747], [4.063, 8.484, 22.826], [5.209, 3.272, 21.191], [10.605, 3.449, 17.096], [9.313, 1.465, 22.829], [6.592, 8.476, 23.021], [7.908, 3.048, 21.034], [6.576, 3.364, 19.42], [1.34, 8.478, 23.026], [5.477, 3.223, 23.308], [8.064, 8.468, 24.412], [8.603, 5.44, 16.7], [3.113, 0.662, 15.279], [2.813, 1.478, 24.416], [9.362, 6.712, 24.782], [10.728, 3.222, 23.311], [10.557, 3.236, 21.154], [6.916, 3.221, 24.836], [4.109, 10.229, 24.787], [2.402, 5.066, 19.118], [2.75, 2.967, 20.463], [9.167, 4.761, 20.727], [1.29, 10.075, 19.269], [1.29, 3.336, 18.95], [2.413, 8.434, 15.57], [10.142, 1.887, 13.753], [9.367, 1.604, 20.624], [4.064, 4.976, 22.823], [4.114, 6.728, 24.777], [4.111, 3.231, 24.785], [10.73, 6.722, 23.31], [6.727, 3.362, 14.388], [2.782, 10.424, 20.571], [5.13, 6.705, 21.112], [10.726, 10.225, 23.314], [8.062, 1.468, 24.414], [10.548, 10.244, 21.172], [6.92, 6.721, 24.833], [5.481, 6.724, 23.305], [10.37, 8.593, 19.144], [1.342, 4.972, 23.025], [2.577, 6.63, 21.052], [3.426, 6.007, 16.519], [2.818, 4.975, 24.411], [5.476, 10.225, 23.312], [6.915, 10.221, 24.84], [4.063, 1.482, 22.83], [8.115, 10.508, 20.461], [1.338, 5.855, 14.683], [5.028, 8.479, 19.18], [6.358, 2.553, 15.678], [6.676, 0.78, 15.396], [6.744, 6.127, 14.736], [5.024, 9.43, 16.255], [2.631, 2.492, 17.721], [2.059, 6.699, 16.068], [4.739, 1.421, 12.342], [4.624, 2.798, 15.769], [10.416, 4.961, 19.205], [1.691, 2.973, 15.105], [5.619, 1.465, 19.353], [10.811, 0.868, 16.114], [7.409, 6.766, 16.001], [6.278, 6.741, 17.26], [2.993, 2.306, 16.046], [7.116, 10.124, 17.693], [10.576, 2.254, 15.414], [5.206, 10.283, 11.866], [1.003, 6.742, 17.381], [3.31, 9.745, 16.211], [8.868, 3.771, 17.153], [2.345, 8.302, 19.281], [8.744, 2.757, 15.787], [6.83, 3.36, 17.276]]}, "run_times": ["melt and quench of 2 cells with the learned potential PET-MAD, 64 runs (171 atoms): 2,425 to 5,981 s each on 4 vCPUs (AMD EPYC, Intel Xeon).", "r²SCAN relaxation, 128 runs (171 atoms): 120 to 1,253 s each on 16 vCPUs (AMD EPYC, Intel Xeon).", "HSE06 single point, 4 runs (171 atoms): 640 to 1,909 s each on 16 vCPUs (AMD EPYC, Intel Xeon)."]}